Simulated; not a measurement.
{"formula": "Cs2Yb2SbP", "space_group": "P4mm", "property": "Mössbauer parameters", "of": {"nucleus": "121Sb"}, "method": {"name": "r²SCAN+rVV10", "program": "dft", "known_error": "In our tests its isomer shifts missed 16 measured ones by 0.5 mm/s on average, and its quadrupole couplings missed 83 measured ones of various elements, three of them Sb's, by 10% in the median."}, "notes": ["The parameters are for atoms at rest. Velocities are for the γ ray of 37.13 keV. The coupling is eQVzz, for the ground level's tabulated quadrupole moment Q of −543 mb (Stone, IAEA, INDC(NDS)-0833, 2021).", "The isomer shift is against InSb, from the density at the nucleus by a straight line that is fitted to the measured shifts of 16 sites. In our tests that line put InSb itself at +0.47 mm/s, and not at zero. How well it ranks similar crystals hasn't been tested.", "Spin–orbit coupling is left out, which can move the gradients at and beside Yb and Sb. In our tests it moved some heavy elements' by next to nothing, and Bi's in Bi₂Se₃ by over half.", "The remaining notes are on the crystal's structure and ground state.", "r²SCAN binds trivalent Yb too weakly, by about 0.6 eV for each Yb atom beyond its usual error, and divalent YbCl₂ by 0.4, in our tests against measurement."], "caution": "The crystal's structure or ground state is in some doubt; see the notes after the results.", "structure": {"cell": {"a": 5.13, "c": 8.502}, "sites": [["Cs", "1a", 0, 0, 0], ["Cs", "1b", 0.5, 0.5, 0.2549], ["Yb", "2c", 0.5, 0, 0.6504], ["Sb", "1a", 0, 0, 0.4441], ["P", "1b", 0.5, 0.5, 0.8]], "relaxed_in": "r²SCAN+rVV10", "starting_structure": "a calculated one from the Open Quantum Materials Database"}, "values": {"sites": {"Sb": {"isomer_shift_mm_per_s": 1.41, "quadrupole_coupling_mm_per_s": -3.07, "Vzz_1e21_V_per_m2": 7.0, "asymmetry": 0, "Vzz_axis": "along c"}}}, "ground_state": {"method": "r²SCAN+rVV10", "program": "dft", "energy_above_hull_meV_per_atom": 93, "magnetic_order": "none"}, "notes_on_the_results": {"notes": ["By Löwdin's projections, Sb's valence shell holds 1.42 s and 3.88 p electrons, of which the p orbital along the axis of Vzz holds 1.25 electrons, and the two across it 1.32 each on average. These counts move charge from anions to cations, so they compare only between sites with like neighbours, and to about 0.03 electron. In our tests an imbalance of under 0.2 electron followed the gradient poorly. In a few test crystals an s electron was worth about −19 mm/s of shift, and a p electron +1.", "The remaining notes are on the crystal's structure and ground state.", "r²SCAN puts ytterbium's filled 4f states too high, which often closes a gap. In that functional the crystal's electrons nearly fill whole bands, so the real one may well be a semiconductor.", "Spin–orbit coupling takes the ground state's density of states at the Fermi level from 0.17 to 10.60 per eV per atom. So large a change may come from a sharp peak, and is then unreliable."]}, "run_times": {"this_property": ["r²SCAN+rVV10 single point with electric field gradients (6 atoms, 1,792 k-points): 38 s on 16 vCPUs (Intel Xeon).", "r²SCAN+rVV10 single point with electric field gradients (6 atoms, 810 k-points): 2.0 min on 4 vCPUs (Intel Xeon).", "r²SCAN+rVV10 single point (6 atoms, 384 k-points): 68 s on 4 vCPUs (Intel Xeon).", "Together these used 23 vCPU-minutes."]}}